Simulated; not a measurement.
{"formula": "MnSiO3", "space_group": "C2/c", "property": "relaxed structure and ground state", "method": {"name": "MS2", "program": "VASP 6.6.1", "in_general": "The crystal is relaxed with density functional theory in VASP, a plane-wave PAW code, using MS2, a meta-GGA functional, with spin. DFT starts from a learned potential's guess (PET-MAD or PET-OMat) where that lies near the starting structure, and from the starting structure too where the guess goes far. A few collinear magnetic orders are tried wherever a moment survives, and the relaxation keeps the starting symmetry unless such an order lowers it. All this is at 0 K, for perfectly ordered crystals, without zero-point energy, spin–orbit coupling, a Hubbard U or long-range dispersion forces. VASP gives the energies, forces and stresses, and our own optimiser moves the atoms and the cell, with the stress corrected for the finite cutoff. In our tests, runs on one structure settled in states up to 0.17 eV per atom apart, and volumes were up to 8% too small."}, "structure": {"cell": {"a": 9.87, "b": 9.338, "c": 5.321, "beta": 109.58}, "sites": [["Mn", "4e", 0, 0.1074, 0.25], ["Mn", "4e", 0, 0.7528, 0.25], ["Si", "8f", 0.1999, 0.4166, 0.2322], ["O", "8f", 0.1249, 0.0845, 0.6583], ["O", "8f", 0.1255, 0.2635, 0.1341], ["O", "8f", 0.1454, 0.4759, 0.4724]], "relaxed_in": "MS2", "starting_structure": "a measured one from the Crystallography Open Database", "before_relaxation": {"space_group": "P2_1/c", "cell": {"a": 9.627, "b": 9.179, "c": 5.298, "beta": 103.29}, "sites": [["Mn", "4e", 0.2465, 0.0181, 0.4757], ["Mn", "4e", 0.249, 0.6507, 0.4809], ["Si", "4e", 0.0498, 0.1646, 0.805], ["Si", "4e", 0.4569, 0.1615, 0.2431], ["O", "4e", 0.1017, 0.2106, 0.1166], ["O", "4e", 0.1226, 0.659, 0.768], ["O", "4e", 0.1294, 0.0185, 0.7544], ["O", "4e", 0.3709, 0.6587, 0.1921], ["O", "4e", 0.3794, 0.0058, 0.2156], ["O", "4e", 0.3976, 0.2367, 0.4846]]}}, "values": {"volume_Å3_per_atom": 11.55, "density_g_per_cm3": 3.77, "formation_energy_eV_per_atom": -2.328, "band_gap_eV": 2.2, "least_direct_gap_eV": 2.2, "magnetic_order": "antiferromagnetic", "net_spin_moment_μB_per_formula_unit": 0.0, "largest_atomic_spin_moment_μB": 4.14}, "measured": ["The calculation began from the structure of COD 1544671 (Tokonami et al., Mineralogical Journal 9, 424, 1979)."], "notes_on_the_results": {"notes": ["Relaxed MnSiO₃: space group C2/c, 20 atoms in the primitive cell, 11.55 Å³ per atom, 3.77 g/cm³", "The crystal began in space group P2_1/c with 40 atoms in the primitive cell, and ended within 0.03 Å of this higher symmetry.", "Neighbours: Mn1 has 6 O (2 at 2.12, 2 at 2.13 and 2 at 2.32 Å) [MnO₆ octahedron, angles 79 to 100°]. Mn2 has 4 O (2 at 2.01 and 2 at 2.11 Å) [MnO₄, with angles of 88, 92, 95 and 171°]. Si has 4 O at 1.61 to 1.65 Å [SiO₄ tetrahedron, angles 106 to 115°]. O1 has 1 Si at 1.63 Å and 3 Mn (1 at 2.11, 1 at 2.12 and 1 at 2.32 Å). O2 has 1 Si at 1.61 Å and 2 Mn at 2.01 and 2.13 Å. O3 has 2 Si at 1.64 and 1.65 Å (139° apart). The shortest Mn–Mn distance is 2.96 Å, Si–Si 3.08 Å and Mn–Si 3.10 Å.", "DFT ends in this structure both from the starting structure and from a learned potential's guess.", "Formation energy: −2.328 eV per atom, from antiferromagnetic distorted δ-Mn (space group I4/mmm, not its usual form), Si (space group Fd-3m) and O₂ molecules.", "Magnetism: antiferromagnetic, with no net moment. Spins are opposed in all of the Mn1–Mn2 pairs at 2.96 Å and in all at 3.31 Å. The moments within atomic spheres, whose radii are about 0.4 of each atom's shortest bond and so grow with it, are Mn2 ±3.95, Mn1 ±4.14 μB.", "This is the lowest state found from 39 collinear starts. On one structure close to the final one, rougher runs with fewer k-points give the states these energies in meV per Mn, by the share of pairs that are opposed: this order (all of Mn1–Mn2 at 2.96 Å, all at 3.31 Å and all of Mn2–Mn2 at 4.76 Å), −57; all of Mn1–Mn2 at 2.96 Å, all at 3.31 Å and none of Mn2–Mn2 at 4.76 Å, −57; all of Mn1–Mn2 at 2.96 Å, none at 3.31 Å and all of Mn2–Mn2 at 4.76 Å, −55; parallel, 0. With each relaxed and with the full k-points, this state lies 42 meV per Mn below parallel spins. The list leaves out further states, from −54 up.", "Band gap (MS2): 2.20 eV, direct. That is in the zone of the magnetic cell, which is twice as large as the crystal's primitive cell and folds its bands."]}, "run_times": {"this_calculation": ["The learned potential PET-OMat, first guess at the structure, which DFT may not use (40 atoms): 13 s on 4 vCPUs (Intel Xeon).", "VASP, MS2 single point, 43 runs (spin-polarised, light settings): from 5.7 min (40 atoms, 12 k-points) to 2.1 h (40 atoms, 45 k-points) on 16 vCPUs, summing to 12 h.", "The learned potential PET-OMat, finite-difference Hessian to precondition DFT's relaxation, 10 runs (40 atoms): 12 to 25 s each on 4 vCPUs, summing to 2.9 min.", "VASP, MS2 relaxation, 10 runs (40 atoms, spin-polarised): from 33 min (12 k-points, 4 steps) to 1.9 h (12 k-points, 10 steps) on 32 vCPUs, summing to 10 h.", "VASP, MS2 single point with band energies (40 atoms, 54 k-points, bands at 71 k-points, spin-polarised): 57 min on 32 vCPUs (AMD EPYC).", "Together these used 552 vCPU-hours."]}}